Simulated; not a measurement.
{"formula": "Mo5Ge3", "space_group": "P6_3/mcm", "property": "relaxed structure and ground state", "method": {"name": "r²SCAN-L", "program": "VASP 6.6.1", "in_general": "The crystal is relaxed with density functional theory in VASP, a plane-wave PAW code, using r²SCAN-L, a meta-GGA functional that takes the density's Laplacian in place of the orbitals' kinetic energy, with spin. DFT starts from a learned potential's guess (PET-MAD or PET-OMat) where that lies near the starting structure, and from the starting structure too where the guess goes far. A few collinear magnetic orders are tried wherever a moment survives, and the relaxation keeps the starting symmetry unless such an order lowers it. All this is at 0 K, for perfectly ordered crystals, without zero-point energy, spin–orbit coupling, a Hubbard U or long-range dispersion forces. VASP gives the energies, forces and stresses, and our own optimiser moves the atoms and the cell, with the stress corrected for the finite cutoff. With moments it converges badly in VASP at these settings. In our tests on 16 small magnets a tenth of its runs failed, and only four crystals had a result after four or more hours on 16 CPUs. Four elements that it doesn't take here converged in it to energies that seem too low by over 0.1 eV per atom, and a compound could do the same.", "caveats": ["In our tests this functional took one or more elements, which it isn't run on, to energies that seem too low by over 0.1 eV per atom. A compound could do the same."]}, "structure": {"cell": {"a": 7.434, "c": 5.13}, "sites": [["Mo", "4d", "1/3", "2/3", 0], ["Mo", "6g", 0.2319, 0, 0.25], ["Ge", "6g", 0.6061, 0, 0.25]], "relaxed_in": "r²SCAN-L", "starting_structure": "a calculated one from the Materials Project", "before_relaxation": {"space_group": "P6_3/mcm", "cell": {"a": 7.478, "c": 5.129}, "sites": [["Mo", "4d", "1/3", "2/3", 0], ["Mo", "6g", 0.2328, 0, 0.25], ["Ge", "6g", 0.6074, 0, 0.25]]}}, "values": {"volume_Å3_per_atom": 15.34, "density_g_per_cm3": 9.44, "formation_energy_eV_per_atom": 0.031, "band_gap_eV": 0.0, "magnetic_order": "none"}, "notes_on_the_results": {"notes": ["Relaxed Mo₅Ge₃: space group P6_3/mcm, 16 atoms in the primitive cell, 15.34 Å³ per atom, 9.44 g/cm³", "Neighbours: Mo1 has 8 Mo (2 at 2.56 and 6 at 3.20 Å) and 6 Ge at 2.62 Å. Mo2 has 5 Ge (2 at 2.55, 1 at 2.78 and 2 at 2.83 Å) and 10 Mo (2 at 2.99, 4 at 3.09 and 4 at 3.20 Å). Ge has 9 Mo at 2.55 to 2.83 Å and 2 Ge at 3.01 Å.", "Formation energy: 0.031 eV per atom, from bcc Mo (space group Im-3m) and Ge (space group Fd-3m).", "Magnetism: no moments. No lower state came from starting with parallel or opposed spins.", "Band gap (r²SCAN-L): none, so it is a metal. The density of states at the Fermi level, averaged over about 0.1 eV, is 0.93 per eV per atom."]}, "run_times": {"this_calculation": ["The learned potential PET-MAD, first guess at the structure, which DFT may not use (16 atoms): 16 s on 4 vCPUs (Intel Xeon).", "VASP, r²SCAN-L single point, 2 runs (16 atoms, light settings): 9.0 min (150 k-points) and 15 min (36 k-points, spin-polarised) on 4 vCPUs (AMD EPYC).", "VASP, r²SCAN-L single point, 7 runs (16 atoms): from 5.0 min to 14 min (both of those: 150 k-points, spin-polarised, light settings) on 16 vCPUs, summing to 60 min.", "The learned potential PET-OMat, finite-difference Hessian to precondition DFT's relaxation, 2 runs (16 atoms): 8 s each on 4 vCPUs (Intel Xeon).", "VASP, r²SCAN-L relaxation, 2 runs (16 atoms): 9.3 min (96 k-points, 4 steps) and 15 min (216 k-points, 3 steps) on 16 vCPUs.", "VASP, r²SCAN-L single point with band energies (16 atoms, 216 k-points, bands at 68 k-points): 14 min on 16 vCPUs (Intel Xeon).", "Together these used 28 vCPU-hours."]}}